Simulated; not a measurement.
{"formula": "Li3SbO4", "space_group": "P2/c", "property": "point defect", "of": {"defect": "F on O's site", "site": ["O", "4g", 0.255, 0.1386, 0.0227]}, "method": {"name": "r²SCAN supercell at one k-point, searched from several starting structures in PBEsol, corrected for its size, and set against HSE06's band edges", "program": "VASP 6.6.1, with our DFT code for the band edges and the permittivity, and pydefect 0.10.1 for the correction"}, "notes": ["Charges from +1 to −1 were calculated, in a supercell of 96 atoms whose images lie 9.9 Å apart. There, at one mean-value k-point, away from Γ, VASP relaxed twelve defect structures with PBEsol, and then, with r²SCAN, the best at each charge that the defect held. A relaxation stops, often at its first step in the second functional, once it is predicted to gain under 4 meV more in the first or 8 meV in the second, and that gain is counted. One that runs out of steps may have up to 50 meV left. The size correction (after Kumagai and Oba) uses a static permittivity of 11.6 to 14.1 by axis. Of two sites it is on the one that is lowest at a charge of +1, by 0.55 eV in PBEsol. Its other charges were started only there, and on another site its levels may differ.", "The remaining notes are on the crystal's structure and ground state.", "The gap in r²SCAN is typically 20 to 30% too narrow, by our tests."], "caution": "Some of these results are doubtful; see the notes after them.", "structure": {"cell": {"a": 5.113, "b": 6.079, "c": 5.113, "beta": 108.54}, "sites": [["Li", "2e", 0, 0.0709, 0.25], ["Li", "2e", 0, 0.6469, 0.25], ["Li", "2f", 0.5, 0.8891, 0.25], ["Sb", "2f", 0.5, 0.3555, 0.25], ["O", "4g", 0.255, 0.1386, 0.0227], ["O", "4g", 0.2762, 0.3977, 0.5061]], "relaxed_in": "r²SCAN", "starting_structure": "a measured one from the Crystallography Open Database"}, "values": {"host_band_gap_eV": 5.15, "stable_charges": [1, -1], "transition_levels": [{"charges": "+1/-1", "above_valence_band_eV": 3.96, "below_conduction_band_eV": 1.19}], "formation_energy_with_fermi_level_at_valence_band_top_eV": {"+1": -2.32, "0": 1.89, "-1": 5.59}, "formation_energy_with_fermi_level_in_mid_gap_eV": 0.25, "growth_for_these_energies": {"favours_the_defect": "most", "chemical_potentials_from_elements_at_0_K_eV": {"F": -4.02, "O": -2.27}, "in_equilibrium_with": ["solid LiF from the Materials Project", "solid LiSbO₂ from the Materials Project"]}, "capture_of_a_carrier": {"charge_before": -1, "captures": "hole", "zero_phonon_line_eV": 3.71, "relaxation_energy_eV": 1.39, "mean_phonon_energy_meV": 63, "huang_rhys_factor": 22.0, "classical_barrier_to_nonradiative_capture_eV": 0.97, "emission_peak_if_radiative_eV": 2.32, "emission_width_at_300_K_eV": 0.76}}, "ground_state": {"method": "r²SCAN", "program": "our DFT code", "energy_above_hull_meV_per_atom": 0, "magnetic_order": "none"}, "notes_on_the_results": {"notes": ["Aligned by the mean electrostatic potential, HSE06's valence-band top lies 0.82 eV below r²SCAN's, and its conduction-band bottom 0.29 eV above r²SCAN's, whose gap is 4.03 eV with the supercell's settings. These values leave out spin–orbit coupling, which hardly changes the ground state's gap. Unless it is said below, a deep level stays put while those edges move, so its depth changes by that edge's shift.", "The level (+1/−1) takes more than one electron at once (negative U), and there the charge 0 lies 0.25 eV higher.", "At a charge of +1, it has 1 Sb at 2.08 Å and 5 Li at 2.13 to 2.35 Å, where O had 1 Sb at 1.93 Å and 5 Li at 2.03 to 2.16 Å. At a charge of −1, it has 5 Li at 1.79 to 2.24 Å, where O had 1 Sb at 1.93 Å and 5 Li at 2.03 to 2.16 Å (of which 1 Sb is now 2.59 Å away), and lies 0.6 Å off the site.", "At a charge of −1 the defect can capture a hole from the valence-band top, which frees 3.71 eV. The atoms then move, by 2.4 amu^½ Å in mass-weighted distance, and give 1.39 eV to phonons, so the emission peaks at 2.32 eV. Of that relaxation, 0.42 eV is the correction for the cell's size, mostly for the ions' polarisation beyond it. The motion and its forces are only those within the cell. By the forces that set off that motion, the phonons' mean energy is 63 meV, and so the Huang–Rhys factor is 22. That makes the band 0.70 eV wide at half its height in the cold, and 0.76 eV at 300 K. The two states' parabolas cross 0.97 eV up, which is the classical barrier to capture without light. Any error in HSE06's gap passes into these energies. This capture is at the level (0/−1), 3.71 eV above the valence-band top and 1.44 eV below the conduction-band bottom. That isn't among the levels above, since the state at a charge of 0 misses being stable by 0.25 eV where it comes nearest. In that state, with one unpaired electron and 62% of the atoms' spin on one Sb and two O, it has 5 Li at 1.89 to 2.29 Å, where O had 1 Sb at 1.93 Å and 5 Li at 2.03 to 2.16 Å (of which 1 Sb is now 2.42 Å away), and lies 0.4 Å off the site. Stiff modes rule the phonons' mean energy, so the Huang–Rhys factor is a lower bound. The hole is taken from its band's edge, though by this method it first traps itself in this crystal, by 0.93 eV, which would lower the zero-phonon line by as much. In our tests in GaN, this method's emission peaks were 0.15 to 0.9 eV too low.", "F₂ and O₂ are taken as no richer than at 1000 K and 1 bar, and all else is at 0 K. With the Fermi level less than 2.32 eV above the valence-band top its energy is below zero, so it would form until it had pushed the Fermi level back.", "Only the nearest neighbours are listed, so longer bonds may be left out. HSE06 often makes so wide a gap too narrow, by a few tenths of an eV or, in the widest, by over 2 eV, so levels may lie further from one edge or both than is given, and one just inside the true gap may be missed. The edges' error also passes into the formation energies of charged states, and of those with a shallow or localised carrier."], "on_the_method": {"known_error": "Twenty donors' levels were 0.15 eV from measured ones on average, but the seven deeper than 0.1 eV were 0.4 off and the worst 1.4; formation energies were 0.5 eV off for Schottky and Frenkel pairs, nearly all in halides, and a like calculation of neutral oxygen vacancies was 0.8 eV off."}}, "run_times": {"this_property": ["Our DFT code, r²SCAN single point (16 atoms, 60 k-points): 8 s on 4 vCPUs (Intel Xeon 6975P-C).", "Our DFT code, HSE06 single point with band energies (16 atoms, 45 k-points, bands at 2 k-points): 59 s on 16 vCPUs (Intel Xeon).", "Our DFT code, r²SCAN single point with band energies (16 atoms, 126 k-points, bands at 4 k-points): 13 s on 4 vCPUs (Intel Xeon 6975P-C).", "Our DFT code, r²SCAN DFPT Γ-point phonons, permittivity and Born charges with their ground state (16 atoms, 60 k-points, further k-points of its own for the field's response): 26 s on 16 vCPUs (AMD EPYC).", "pydefect, finite-size charge corrections, 12 runs: 2 to 4 s each on 4 vCPUs (AMD EPYC), summing to 32 s.", "Its runs, timed or not, include those on the perfect crystal, and any on an element, but not those behind its hull of competing phases."]}}